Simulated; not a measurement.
{"reaction": "GaCl(OH)2 → Ga(OH)2 + Cl", "what": "Loss of Cl from chlorodihydroxogallium as a radical, in the gas", "ligands": {"OH": "hydroxo"}, "about": "Each species is calculated as one uncharged molecule in vacuum, in its lowest form found, whatever its form in a real solid, liquid or vapour. Molecules are chosen to fill series, and some have never been made.", "series": ["Loss of Cl from MCl(OH)2 as a radical, in the gas", "Loss of X from Ga(OH)2X as a radical, in the gas", "Loss of Cl from GaClZ2 as a radical, in the gas", "Loss of Cl from GaClₙ(OH)₃₋ₙ as a radical, in the gas"], "method": {"program": "The DFT code, in Gaussian basis sets, with all electrons and scalar relativity (X2C).", "structures": "Shapes, conformers and spins were searched with the learned potential OrbMol-v2. The lowest few of each spin were then relaxed in PBE0-D3(BJ), which also gave the harmonic vibrations. That used x2c-TZVPPall on C and H, and the energies' basis on other atoms.", "energies": "Single points on those structures, each with a search for lower electronic states, in x2c-TZVPPall (quadruple zeta from K on) with added diffuse functions, and with no counterpoise correction. Open shells are unrestricted, and so is a singlet where that lowers it. Each species has the spin that is lowest in ωB97M-V, which is the main method. ωB97M(2) is a double hybrid.", "CCSD(T)": "On restricted Hartree–Fock orbitals, in x2c-TZVPPall, plus MP2's change on going to x2c-QZVPPall with added diffuse functions. Hf to Hg instead have cc-pwCVTZ-PP and cc-pwCVQZ-PP, with core potentials. The valence is correlated, with any shells just under it, and the rest is frozen. It isn't extrapolated to a complete basis.", "thermal_terms": "An ideal gas at 1 bar, of rigid rotors with PBE0-D3(BJ)'s unscaled harmonic vibrations. The entropy of modes under about 100 cm⁻¹ is damped by Grimme's formula. Only one conformer counts, so entropies and free energies of floppy molecules are rough. All the methods share these terms, and the spin–orbit shift.", "charges_and_bond_orders": "Intrinsic charges and spin populations come from the DFT code's own form of intrinsic atomic orbitals, and bond orders are Wiberg–Mayer indices in similar orbitals.", "spin_orbit_coupling": "Only degenerate radicals' first-order lowering is counted, from their PBE0 orbitals, or for a free atom from the DFT code's built-in PBE atom."}, "check_against_measurements": "This reaction counts as unchecked, as the check had too few cases like it. On 36 measured main-group bond enthalpies (nearly all to H, halogens or alkyls, and none of them to Ga or In), ωB97M-V is off by a mean of 10 kJ/mol (3.1%), and passes the marks that were set beforehand.", "check_of_the_search": "Of 139 random reactions that were searched again, with 2.5 times the effort and other random starts, 0 of 263 species and 2 of 32 saddles came out over 4 kJ/mol lower. The largest fall in a barrier was 41 kJ/mol (13%). The reaction enthalpies moved by a mean of 0.1 kJ/mol (0.04%). That leaves out 1 whose repeat hadn't ended.", "products_less_reactants": {"enthalpy_at_298_K_kJ_per_mol": {"ωB97M-V": 414.9, "PBE0-D3(BJ)": 410.8, "r²SCAN-D4": 409.5, "ωB97M(2)": 416.3, "CCSD(T)": 417.6}, "agreement": "The 5 values agree on its sign. They span 8 kJ/mol, or 2% of ωB97M-V's.", "its_parts_kJ_per_mol": {"ωB97M-V electronic energy": 422.5, "spin–orbit shift": -3.7, "PBE0-D3(BJ) zero-point energy": -6.7, "heating to 298 K": 2.7}, "PBE0-D3(BJ)_entropy_at_298_K_J_per_mol_K": 133, "ωB97M-V_Gibbs_energy_at_1_bar_kJ_per_mol": {"298 K": 375, "500 K": 348, "700 K": 321}, "D3(BJ)_dispersion's_part_of_PBE0's_value_kJ_per_mol": 3.9}, "the_broken_bond_in_PBE0-D3(BJ)": {"ligand": "Cl", "distances_Å": {"Ga–Cl": 2.128}, "bond_order": 0.94, "relaxed_force_constant_N_per_m": 243, "ligand's_intrinsic_charge_e": -0.34, "ligand's_Bader_charge_e": -0.59, "electronic_energy_to_part_the_unrelaxed_fragments_kJ_per_mol": 421, "their_relaxation_afterwards_kJ_per_mol": {"the rest": -4, "the ligand": 0}}, "ceilings_on_the_rate": {"method": "A rough ceiling, as no path was searched: the equilibrium constant, times the rate at which the two products would rejoin if every collision of hard spheres 5 Å across did so, and at most kT/h. A barrier to rejoining, a change of spin or the need to line up makes the real rate lower, perhaps by powers of ten. It's the forward rate alone, in the high-pressure limit, so a small molecule at a reactor's pressure can be far slower, and a surface far faster. The rates aren't checked against measurements, and an error of 10 kJ/mol changes one 8-fold at 300 °C. The methods share their entropies, whose error can be tenfold too, and isn't in the spread.", "200 °C": {"log10_of_the_rate_per_s": {"ωB97M-V": -29.0, "PBE0-D3(BJ)": -28.5, "r²SCAN-D4": -28.4, "ωB97M(2)": -29.1, "CCSD(T)": -29.3}, "spread_across_methods_in_powers_of_ten": 0.9, "in_ωB97M-V": {"set_by": "the products' parting", "ΔH_kJ_per_mol": 415, "log10_of_the_prefactor_of_exp(−ΔH/RT)_per_s": 16.9}}, "300 °C": {"log10_of_the_rate_per_s": {"ωB97M-V": -21.0, "PBE0-D3(BJ)": -20.6, "r²SCAN-D4": -20.5, "ωB97M(2)": -21.1, "CCSD(T)": -21.2}, "spread_across_methods_in_powers_of_ten": 0.7, "in_ωB97M-V": {"set_by": "the products' parting", "ΔH_kJ_per_mol": 415, "log10_of_the_prefactor_of_exp(−ΔH/RT)_per_s": 16.9}}, "400 °C": {"log10_of_the_rate_per_s": {"ωB97M-V": -15.4, "PBE0-D3(BJ)": -15.1, "r²SCAN-D4": -15.0, "ωB97M(2)": -15.5, "CCSD(T)": -15.6}, "spread_across_methods_in_powers_of_ten": 0.6, "in_ωB97M-V": {"set_by": "the products' parting", "ΔH_kJ_per_mol": 415, "log10_of_the_prefactor_of_exp(−ΔH/RT)_per_s": 16.8}}}, "species": [{"species": "GaCl(OH)2", "name": "chlorodihydroxogallium", "formula": "H2ClGaO2", "spin": "singlet", "starts_relaxed": {"by the learned potential": 32, "by DFT, until clearly higher": 4}, "in_PBE0-D3(BJ)": {"bonds_to_the_centre": [{"ligand": "Cl", "count": 1, "distances_Å": {"Ga–Cl": 2.128}, "bond_order": 0.94, "relaxed_force_constant_N_per_m": 243, "ligand's_intrinsic_charge_e": -0.34}, {"ligand": "OH", "count": 2, "distances_Å": {"Ga–O": 1.755}, "bond_order": 0.89, "relaxed_force_constant_N_per_m": 412, "ligand's_intrinsic_charge_e": -0.41}], "angles_degrees": {"Cl–Ga–O": [121], "O–Ga–O": [118]}, "centre's_charge_e": {"intrinsic": 1.16, "Bader": 1.8}, "dipole_moment_D": 1.11, "highest_filled_level_eV": -9.32, "orbital_gap_eV": 7.8, "zero_point_energy_kJ_per_mol": 75.7, "entropy_at_298_K_J_per_mol_K": 324, "strongest_harmonic_infrared_bands_[cm⁻¹,km/mol]": [[365, 173], [704, 64], [754, 140], [901, 150], [3911, 157]], "atoms_Å": "Ga 0.000 0.000 0.000; Cl 0.922 -0.416 -1.872; O 0.522 -0.816 1.464; H 1.236 -1.436 1.313; O -1.305 1.167 0.122; H -1.530 1.567 -0.719"}}, {"species": "Ga(OH)2", "name": "dihydroxogallium", "formula": "H2GaO2", "spin": "doublet", "⟨S²⟩_in_ωB97M-V": 0.755, "starts_relaxed": {"by the learned potential": 32, "by DFT, until clearly higher": 4}, "in_PBE0-D3(BJ)": {"bonds_to_the_centre": [{"ligand": "OH", "count": 2, "distances_Å": {"Ga–O": 1.79}, "bond_order": 0.94, "relaxed_force_constant_N_per_m": 332, "ligand's_intrinsic_charge_e": -0.41}], "angles_degrees": {"O–Ga–O": [113]}, "centre's_charge_e": {"intrinsic": 0.83, "Bader": 1.21}, "centre's_intrinsic_spin_population": 0.69, "dipole_moment_D": 2.9, "highest_filled_level_eV": -6.47, "orbital_gap_eV": 3.18, "zero_point_energy_kJ_per_mol": 69.0, "entropy_at_298_K_J_per_mol_K": 292, "strongest_harmonic_infrared_bands_[cm⁻¹,km/mol]": [[324, 149], [670, 166], [788, 53], [841, 121], [3910, 160]], "atoms_Å": "Ga 0.000 0.000 0.000; O 0.129 1.344 -1.174; H 1.022 1.514 -1.477; O -1.677 -0.298 0.550; H -1.759 -1.017 1.179"}}, {"species": "Cl", "name": "chlorine atom", "formula": "Cl", "smiles": "[Cl]", "spin": "doublet", "⟨S²⟩_in_ωB97M-V": 0.752}], "run_times": ["search over shapes, conformers and spins, with the learned potential OrbMol-v2, 2 runs (5 to 6 atoms): 24 to 34 s each on 4 vCPUs (AMD EPYC, Intel Xeon).", "PBE0-D3(BJ) relaxations and vibrations, in the DFT code, 3 runs (1 to 6 atoms): 5 to 188 s each on 4 vCPUs (AMD EPYC, Intel Xeon).", "single points in four functionals, with PBE0's charges and bond orders, in the DFT code, 3 runs (1 to 6 atoms): 7 to 43 s each on 4 vCPUs (AMD EPYC, Intel Xeon).", "CCSD(T) in a triple-zeta basis, and MP2 in a quadruple-zeta one, in the DFT code, 2 runs (5 to 6 atoms): 23 to 24 s each on 8 vCPUs (AMD EPYC).", "CCSD(T) in a triple-zeta basis, and MP2 in a quadruple-zeta one, in the DFT code (1 atoms): 4 s on 4 vCPUs (AMD EPYC).", "PBE0-D3(BJ) single points of the two unrelaxed fragments, in the DFT code (5 atoms): 5 s on 4 vCPUs (AMD EPYC)."]}